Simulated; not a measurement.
{"formula": "NaBaP3O9", "space_group": "P2_12_12_1", "property": "relaxed structure and ground state", "method": {"name": "revPBE+D3", "program": "dft", "in_general": "The crystal is relaxed with density functional theory in a plane-wave PAW code, using revPBE+D3, with spin. That is revPBE, a GGA functional, with the D3(BJ) correction for dispersion forces. DFT starts from a learned potential's guess (PET-MAD or PET-OMat) where that lies near the starting structure, and from the starting structure too where the guess goes far. A few collinear magnetic orders are tried wherever a moment survives, and the relaxation keeps the starting symmetry unless such an order lowers it. All this is at 0 K, for perfectly ordered crystals, without zero-point energy, spin–orbit coupling or a Hubbard U."}, "values": {"volume_Å3_per_atom": 14.14, "density_g_per_cm3": 3.33, "formation_energy_eV_per_atom": -2.374, "band_gap_eV": 5.68, "least_direct_gap_eV": 5.68, "magnetic_order": "none"}, "structure": {"cell": {"a": 5.801, "b": 11.062, "c": 12.344}, "sites": [["Na", "4a", 0.1064, 0.0201, 0.3644], ["Ba", "4a", 0.0988, 0.3914, 0.4158], ["P", "4a", 0.0942, 0.2997, 0.6872], ["P", "4a", 0.1025, 0.6537, 0.6399], ["P", "4a", 0.1148, 0.9154, 0.6284], ["O", "4a", 0.0059, 0.0611, 0.9322], ["O", "4a", 0.0255, 1.007, 0.5488], ["O", "4a", 0.0911, 0.1801, 0.7637], ["O", "4a", 0.086, 0.4064, 0.7776], ["O", "4a", 0.0996, 0.7822, 0.574], ["O", "4a", 0.1188, 0.8029, 0.8835], ["O", "4a", 0.1556, 0.0632, 0.1809], ["O", "4a", 0.1672, 0.368, 0.1917], ["O", "4a", 0.1788, 0.6934, 0.1288]], "relaxed_in": "revPBE+D3", "starting_structure": "a measured one from the Crystallography Open Database", "before_relaxation": {"space_group": "P2_12_12_1", "cell": {"a": 5.785, "b": 11.055, "c": 12.278}, "sites": [["Na", "4a", 0.1016, 0.0236, 0.3643], ["Ba", "4a", 0.0985, 0.392, 0.4193], ["P", "4a", 0.0905, 0.2992, 0.6863], ["P", "4a", 0.1043, 0.6526, 0.6424], ["P", "4a", 0.1152, 0.9134, 0.629], ["O", "4a", 0.0069, 0.0623, 0.9303], ["O", "4a", 0.0216, 0.9992, 0.5478], ["O", "4a", 0.0799, 0.1804, 0.7622], ["O", "4a", 0.085, 0.4043, 0.7769], ["O", "4a", 0.1114, 0.7794, 0.5791], ["O", "4a", 0.1168, 0.8027, 0.8846], ["O", "4a", 0.1548, 0.0595, 0.1807], ["O", "4a", 0.1622, 0.3703, 0.1937], ["O", "4a", 0.18, 0.6929, 0.1306]]}}, "measured": ["Measured at an unlisted temperature: a = 5.785 Å, b = 11.055 Å and c = 12.278 Å (Martin and Mitschler, Acta Crystallographica B 28, 2348, 1972; COD 2107409). The relaxed volume is 0.9% larger. In the measured cell, the relaxed fractional coordinates put every atom within 0.10 Å of its measured place."], "notes_on_the_results": {"notes": ["Relaxed NaBaP₃O₉: space group P2_12_12_1, 56 atoms in the primitive cell, 14.14 Å³ per atom, 3.33 g/cm³", "Neighbours: Na has 7 O (6 at 2.33 to 2.56 and 1 at 3.09 Å) [1 more O at 3.39 Å]. Ba has 9 O at 2.69 to 3.35 Å [1 more O at 3.54 Å]. P1, P2 and P3 have 4 O at 1.50 to 1.66 Å. O1, O2, O7 and O8 have 1 P at 1.50 Å, 1 Na at 2.33 to 2.56 Å and 1 Ba at 2.69 to 2.81 Å. O3 has 2 P at 1.62 and 1.66 Å (125° apart) and 1 Na at 3.09 Å. O4 has 2 P at 1.63 and 1.65 Å (123° apart) and 1 Ba at 3.35 Å. O5 has 2 P at 1.62 and 1.64 Å (126° apart). O6 and O9 have 1 P at 1.50 to 1.51 Å, 1 Na at 2.53 to 2.54 Å and 2 Ba at 2.73 to 3.08 Å. The shortest Na–P distance is 3.41 Å, Ba–P 3.50 Å and Na–Ba 3.92 Å.", "Formation energy: −2.374 eV per atom, from bcc Na (space group Im-3m), bcc Ba (space group Im-3m), black P (space group Cmce; measured enthalpies usually start from red P or else from white P, which lies higher) and O₂ molecules.", "Magnetism: no moments survive from a start with parallel spins.", "Band gap (revPBE+D3): 5.68 eV, direct, at Γ. The valence bands are as high at the zone-boundary point k = (0.5, 0, 0.5), to within 0.01 eV. Here k is in the reciprocal axes of the conventional cell."]}, "run_times": {"this_calculation": ["The learned potential PET-MAD, first guess at the structure, which DFT may not use (56 atoms): 19 s on 4 vCPUs (AMD EPYC).", "revPBE+D3 single point (56 atoms, 12 k-points, spin-polarised): 1.9 min on 4 vCPUs (AMD EPYC).", "revPBE+D3 single point (56 atoms, 60 k-points): 36 s on 16 vCPUs (Intel Xeon).", "revPBE+D3 relaxation (56 atoms, 12 k-points, 8 steps): 30 s on 16 vCPUs (AMD EPYC).", "revPBE+D3 single point with band energies, 2 runs (56 atoms, 12 k-points): 31 s (bands at 27 k-points) and 38 s (bands at 51 k-points) on 16 vCPUs (AMD EPYC).", "s-dftd3, D3 dispersion energies at several volumes (56 atoms): 1 s on 4 vCPUs (AMD EPYC).", "Together these used 45 vCPU-minutes."]}}